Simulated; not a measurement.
{"step": "Al(C2H5)2(Cp)* → Al(C2H5)(Cp)* + C2H5*", "abbreviations": {"Cp": "cyclopentadienyl, C5H5"}, "face": "η₂-CuAl(001)", "about": "Part of a network of reactions for the thermal atomic layer deposition of CuAl on itself. The slab was cut from the crystal at rev-vdW-DF2's lattice (a = 12.064, b = 4.085, c = 6.914 Å), and is 11.3 Å thick, with its lowest 70% of atoms held and Al and Cu outermost. That cell is monoclinic, with β = 124.9°. In rev-vdW-DF2 it had the lowest surface energy of 43 endings of 6 low-index faces that aren't polar, each in its smallest cell, at chemical potentials midway between those of the film's equilibria with its two neighbouring solids. In rev-vdW-DF2's tests of this slab with Cl, CO and an adatom, a finer k-mesh than the energies' moved an energy of adsorption by up to 0.02 eV (1.6%), a wider cell (where the site was the same) by 0.01 eV (1.1%), and more held layers by 0.05 eV (3.6%), where the percentages are of those energies' mean size. The film is taken to be this form of the crystal, though it may grow in another, or be amorphous.", "method": "Plane-wave PAW DFT in our DFT code. rev-vdW-DF2 made the structures and vibrations, from starts that learned potentials proposed, and r²SCAN+rVV10, optB88-vdW and RPBE are single points on those structures. optB88-vdW is close kin to rev-vdW-DF2, so their agreement shows little, and RPBE has no dispersion, so it binds large fragments too weakly. A star marks what is adsorbed. Each fragment is alone in its cell on a clean face, where a film that grows is crowded and rough. Energies are electronic, with no zero-point energy unless they say so. The slab is Al72Cu66, with its lowest 96 atoms held, in a cell of 1.48 nm² by 30 Å, with a dipole correction. Its k-mesh is 2×2 shifted for structures and 3×3 shifted for energies, which are extrapolated from a Gaussian smearing of 0.2 eV. Each energy had a search for lower electronic states. rev-vdW-DF2's also tested for a magnet, and the other methods have spin only where it found one. Wavenumbers are with the slab held still, so by the reduced mass the stretch of a bond to one of its atoms is too low, by up to about half where that atom is much the lighter. Reactants and products are each at their lowest found, and apart, from runs that aren't among those timed here. Free molecules and solids were relaxed in rev-vdW-DF2 too, in cells and meshes of their own, and each method has one cutoff for them and the slab. Atoms count as bonded within 1.22 times the sum of their covalent radii plus 0.1 Å, and hollows of different stacking aren't told apart.", "search": "The learned potential PET-MAD began 18 scans and 40 guesses with the bonds half made, and refined the lowest, which it also tried at 24 other places. Another learned potential climbed from 32 copies of the lowest tops. DFT tried 3 of the lowest paths, and a lower one may exist. Moves between sites and conformers are taken to be faster than the step. One calculator jumped between all these structures, which is the likely cause of any warning on its trajectory's energy.", "known_errors": ["Against 15 barriers of small molecules on Ru, Rh, Ir and NiAl, derived from measurements (three are those of functionals that match molecular beams, one of them RPBE), the mean absolute error was 0.41 eV (46% of the mean size) in rev-vdW-DF2, 0.50 (55%) in r²SCAN+rVV10, 0.35 (39%) in optB88-vdW and 0.16 (18%) in RPBE. On average rev-vdW-DF2 put the 7 from the gas 0.56 eV (77%) too low, the 5 splittings on the surface 0.29 eV (31%) too low and the 3 recombinations 0.28 eV (22%) too high. In rev-vdW-DF2, 29 differences between them of over 0.2 eV (0.87 on average) were 58% off, and 86% had the right sign. So rev-vdW-DF2 missed our pass mark (0.2 eV and 25%, with differences under 50% off and 85% right in sign). RPBE met it. Trends between faces are barely tested. No measured case had a halogen, a precursor or a large ligand, or was on Mo or a silicide.", "In all 26 whole reactions that were checked against tabulated enthalpies (of metal halides, carbonyls and RuO₄), all four methods put the way from the gaseous precursor to the film too far uphill, by a mean 1.6 to 1.9 eV a molecule (47% to 57% of the mean size). Their spread doesn't show this error, and how it's shared among the steps is unknown.", "A random 162 steps were searched again on PET-MAD alone, about three times as hard and from another seed. In rev-vdW-DF2 its top was over 0.1 eV lower (about 14% of a typical barrier) in 24, and that much higher in 11. Only 10 of the lower ones were converged saddles that lead to the products, and those were at most 0.5 eV lower.", "As a test of the program alone, VASP made r²SCAN+rVV10 single points on the same structures for 1099 steps of smaller fragments without spin. Its barriers differed from our DFT code's by a mean 0.004 eV (0.6% of their mean size), and by at most 0.03."], "outcome": "The top is a saddle that was converged on DFT's forces, with a negative curvature along its mode. DFT relaxations from its two sides gave the structures before and after it. Those could stop at 0.05 eV/Å, so either may be a shelf and no true minimum.", "top_above_the_reactants_eV": {"r²SCAN+rVV10": 0.19, "optB88-vdW": 0.25, "RPBE": -0.06}, "top_above_the_free_molecule_eV": {"r²SCAN+rVV10": -1.49, "optB88-vdW": -1.5, "RPBE": 0.08, "signs": "differ, but only by RPBE's"}, "reaction_energy_eV": {"rev-vdW-DF2": -0.23, "r²SCAN+rVV10": -0.08, "optB88-vdW": -0.27, "RPBE": -0.45, "range": "0.37 eV, 144% of their mean size (0.19 eV without RPBE)", "signs": "agree"}, "rates": {"about": "By transition-state theory, at kT/h over the highest in free energy of the top and the two sides, with no tunnelling, diffusion or count of equivalent paths. Where two fragments meet, a constant is per site, and is to be multiplied by both coverages. The adsorbate's atoms vibrate harmonically on a rigid slab, with imaginary modes and those under 50 cm⁻¹ raised to that, which understates the entropy of what is loosely bound.", "°C": [200, 300, 400], "forward": {"rev-vdW-DF2_zero_point_change_to_the_top_eV": 0.02, "rev-vdW-DF2_prefactor_over_the_top_at_300_°C_per_s": "2.2e+14", "log10_rate_constant_per_s": {"rev-vdW-DF2": [11.6, 12.1, 12.5], "r²SCAN+rVV10": [12.1, 12.5, 12.8], "optB88-vdW": [11.4, 12.0, 12.4], "RPBE": [13.0, 13.1, 13.1], "range": [1.6, 1.1, 0.7], "range_without_RPBE": [0.7, 0.5, 0.4]}}, "backward": {"rev-vdW-DF2_zero_point_change_to_the_top_eV": 0.04, "rev-vdW-DF2_prefactor_over_the_top_at_300_°C_per_s": "1.8e+13", "log10_rate_constant_per_s": {"rev-vdW-DF2": [7.8, 8.8, 9.5], "r²SCAN+rVV10": [9.9, 10.5, 11.0], "optB88-vdW": [7.2, 8.3, 9.1], "RPBE": [6.9, 7.8, 8.5], "range": [3.0, 2.7, 2.5], "range_without_RPBE": [2.7, 2.2, 1.9]}}, "from_the_gas": {"about": "Of an ideal gas that is trapped at every collision, and then either leaves or takes this step, on 15 sites a nm².", "collisions_per_site_and_s_at_10_Pa": [6600.0, 6000.0, 5500.0], "log10_chance_per_collision": {"rev-vdW-DF2": [0.0, 0.0, 0.0], "r²SCAN+rVV10": [0.0, 0.0, 0.0], "optB88-vdW": [0.0, 0.0, 0.0], "RPBE": [-8.8, -8.4, -8.1], "range": [8.8, 8.4, 8.1], "range_without_RPBE": [0.0, 0.0, 0.0]}}}, "in_rev-vdW-DF2": {"apart": {"Al(C2H5)2(Cp)*": "Al to 2 Al and 1 Cu; C to 1 Al (×5)", "Al(C2H5)(Cp)*": "Al to 2 Al and 1 Cu; C to 1 Al (×3)", "C2H5*": "C to 1 Al"}, "along_the_path": {"before": {"eV_against_the_top_on_the_structures_mesh": -0.01, "parting_Al1–C2_Å": 2.33, "bonded": "Al to 1 Al and 1 Cu; C to 1 Al (×2)"}, "top": {"eV_against_the_top_on_the_structures_mesh": 0.0, "parting_Al1–C2_Å": 2.73, "bonded": "Al to 1 Al and 1 Cu; C to 1 Al (×2)"}, "after": {"eV_against_the_top_on_the_structures_mesh": -0.09, "parting_Al1–C2_Å": 3.78, "bonded": "Al to 2 Al and 1 Cu; C to 1 Al (×2)"}}, "at_the_top": {"bonds_to_the_slab_Å": {"Al1–Cu(s)": [2.33], "Al1–Al(s)": [2.95], "C2–Al(s)": [2.05], "C16–Al(s)": [2.2]}, "own_bonds_Å": {"C2–C5": 1.53, "Al1–C9": 1.99, "C9–C12": 1.53, "Al1–C18": 2.31, "C16–C18": 1.47, "C18–C20": 1.41, "C20–C22": 1.42, "C16–C24": 1.44, "C22–C24": 1.39}, "bader_charge_e": -0.47, "bader_charges_e": {"Al1": 1.84, "C2": -0.66, "C5": 0.03, "C9": -0.65, "C12": 0.02, "C16": -0.45, "C18": -0.35, "C20": -0.11, "C22": -0.04, "C24": -0.06}, "work_function_eV": {"clean": 4.1, "with_it": 3.7}, "d_band_centre_of_the_bonded_atoms_when_clean_eV": -3.42, "largest_move_of_a_slab_atom_Å": 0.35, "wavenumbers_cm-1": "40i 41 53 56 63 75 86 89 101 127 153 170 203 204 216 225 239 257 302 419 534 564 577 583 609 697 752 765 806 822 848 872 893 899 930 938 968 983 989 995 1054 1059 1104 1163 1171 1195 1215 1226 1296 1353 1356 1361 1373 1392 1398 1427 1436 1440 1448 1456 2829 2897 2903 2907 2909 2935 2958 2960 2963 2974 3029 3065 3096 3111 3129", "structure_Å": "Al1 0.00 0.00 2.26; C2 -2.46 1.18 2.27; H3 -3.42 0.64 2.17; H4 -1.94 0.52 3.00; C5 -2.66 2.54 2.95; H6 -1.72 3.11 3.02; H7 -3.07 2.44 3.97; H8 -3.36 3.16 2.37; C9 0.81 1.14 3.67; H10 1.47 0.48 4.27; H11 0.02 1.48 4.36; C12 1.61 2.35 3.16; H13 2.11 2.90 3.97; H14 0.97 3.07 2.63; H15 2.41 2.04 2.45; C16 -0.87 -3.06 2.40; H17 -0.40 -4.03 2.23; C18 -0.20 -2.08 3.25; H19 0.87 -2.09 3.46; C20 -1.19 -1.47 4.06; H21 -1.00 -0.72 4.83; C22 -2.46 -2.00 3.71; H23 -3.41 -1.68 4.12; C24 -2.27 -2.99 2.75; H25 -3.06 -3.60 2.31; Cu(s) 0.27 -0.20 -0.05; Al(s) -1.83 1.27 0.32; Al(s) -0.51 -2.59 0.28"}}, "notes": ["Whatever has over nine atoms other than H is in a wider cell than the rest. Each energy is taken against its own cell's clean slab.", "In RPBE the reactant lies above the free molecule at this structure, so that method's rates here mean little.", "No barrier was sought between the gas and its adsorbed state.", "In RPBE the top lies below the reactants or the products, so the barrier is only the rise to the higher of those."], "doubts": ["Some of these results are doubtful; see the notes after them."], "notes_on_the_results": {"doubts": ["Al(C2H5)2(Cp)* has a ring that lies on the slab, and holds its Al by only one carbon, so it's well on the way to splitting."]}, "run_times": ["a search for a fragment's poses with the learned potential PET-MAD (163 atoms): 1,543 s on 16 vCPUs (Intel Xeon).", "a search for a step's saddles with the learned potential PET-MAD (163 atoms): 1,343 s on 16 vCPUs (Intel Xeon).", "rev-vdW-DF2 search for a saddle and its ends in our DFT code, with the learned potential PET-MAD choosing the steps (163 atoms): 2,969 s on 16 vCPUs (Intel Xeon).", "rev-vdW-DF2 relaxation of a slab in our DFT code (138 atoms): 83 s on 16 vCPUs (AMD EPYC).", "rev-vdW-DF2 single point on a slab in our DFT code, with a search for lower electronic states, 3 runs (138 to 163 atoms): 58 to 1,243 s each on 16 vCPUs (AMD EPYC, Intel Xeon).", "r²SCAN+rVV10 single point on a slab in our DFT code, with a search for lower electronic states, 2 runs (138 to 163 atoms): 311 to 494 s each on 16 vCPUs (AMD EPYC, Intel Xeon).", "optB88-vdW single point on a slab in our DFT code, with a search for lower electronic states, 2 runs (138 to 163 atoms): 118 to 238 s each on 16 vCPUs (AMD EPYC, Intel Xeon).", "RPBE single point on a slab in our DFT code, with a search for lower electronic states, 2 runs (138 to 163 atoms): 166 to 215 s each on 16 vCPUs (Intel Xeon).", "searches for saddles and their ends with a learned potential, and not DFT (163 atoms): 31 s on one shared H100.", "rev-vdW-DF2 force constants of an adsorbate by finite differences in our DFT code, 5 runs (163 atoms): 905 to 3,160 s each on 16 vCPUs (AMD EPYC, Intel Xeon)."]}